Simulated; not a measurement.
{"formula": "RbKAgF6", "space_group": "Cm", "property": "magnetic ground state among collinear orders", "method": {"name": "r²SCAN", "program": "dft", "known_error": "On insulators without a U in our tests, it told rightly whether a magnet has a net moment or is an antiferromagnet in 124 of 135, missed measured ordered moments by 0.4 μB on average, and gave an order to 9 of 22 that really have none. Its competing phases and elements may have used any of our builds. Put on one zero, their energies agreed within 0.13 meV per atom in nine of ten, but about one magnetic run in fifty ended in another state."}, "notes": ["The moments are spins alone, and a site's is that within a sphere whose radius is about 0.4 of its atom's shortest bond.", "A label such as F1 counts that element's sites, in the structure's order."], "caution": "Some of these results are doubtful; see the notes after them.", "structure": {"cell": {"a": 10.416, "b": 5.764, "c": 4.718, "beta": 90.13}, "sites": [["Rb", "2a", 0, 0, 0], ["K", "2a", 0.3441, 0, 0.5614], ["Ag", "2a", 0.6709, 0, 0.2842], ["F", "2a", 0.4946, 0, 0.0638], ["F", "2a", 0.844, 0, 0.5115], ["F", "4b", 0.0966, 0.259, 0.5138], ["F", "4b", 0.2466, 0.2573, 0.0585]], "relaxed_in": "r²SCAN", "starting_structure": "a calculated one from the Alexandria database"}, "values": {"magnetic_order": "antiferromagnetic", "kind_of_order_is_decided_in_this_method": true, "net_moment_μB_per_formula_unit": 0.0, "site_moments_μB": {"Ag": [0.37, -0.37], "F1": [0.23, -0.23], "F2": [0.24, -0.24]}, "list_of_orders": [{"order": "the ground state's order (spins opposed in none of the Ag–Ag pairs at 4.72 Å, none at 5.76 Å and all at 5.95 Å)", "energy_meV_per_magnetic_atom": -2.3}, {"order": "spins opposed in all of the Ag–Ag pairs at 4.72 Å, none at 5.76 Å and all at 5.95 Å", "energy_meV_per_magnetic_atom": -2.3}, {"order": "spins opposed in none of the Ag–Ag pairs at 4.72 Å, all at 5.76 Å and half at 5.95 Å", "energy_meV_per_magnetic_atom": -1.3}, {"order": "spins opposed in all of the Ag–Ag pairs at 4.72 Å, all at 5.76 Å and half at 5.95 Å", "energy_meV_per_magnetic_atom": -1.3}, {"order": "parallel spins", "energy_meV_per_magnetic_atom": 0}]}, "ground_state": {"method": "r²SCAN", "program": "dft", "energy_above_hull_meV_per_atom": 4}, "notes_on_the_results": {"notes": ["By their coarse meshes of k-points, the list's energies can be several meV off.", "Spins are parallel out to 5.76 Å, and opposed in all of the Ag–Ag pairs at 5.95 Å and in none at 7.45 Å. The spins form alternating (100) layers, 5.2 Å apart.", "This is the lowest state found from seven collinear starts. The list's distances and energies, per Ag, are from rougher runs with fewer k-points, on the structure relaxed from parallel spins. With the full k-points, and relaxed only where that promised a gain, this state lies 2.3 meV per Ag below parallel spins. Relaxing this order promised next to no gain, so its structure is the one to which the parallel start relaxed. The list leaves out further states, from 0.0 up.", "Without a U, the gap in r²SCAN of a compound with moments on an open d shell can be several times too narrow."]}}